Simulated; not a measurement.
{"material": "amorphous SiO₂/largely crystalline HfO₂ with an oxide layer of 50% Gd and 50% La, at 10.9×10¹⁴ cations/cm²", "family": "thinner and thicker dipole layers between amorphous silica and largely crystalline hafnia", "design": {"dopant": "Gd", "codopant": "La", "share": 50, "cations": 12}, "added_cations_1e14_per_cm2": {"Gd": 5.44, "La": 5.44}, "method": "Learned potentials made this structure. NEP89 quenched the two films, and PET-MAD relaxed them, and then, with every mass set to 25 u, melted the middle of the stack at 5000 K, held it at 3200 K for 4.5 ps, cooled it to 1400 K in 9 ps and then to 100 K, and relaxed it. r²SCAN in VASP at 420 eV (PAW, Γ point, dipole correction) then relaxed it for up to 12 steps, towards 0.12 eV/Å. Atoms tagged 0 stayed where the potentials put them, and those tagged 2 moved as one body. A threshold shift is the vacuum step of a blank, which is the same stack with a layer of HfO₂, less this stack's. The learned potential is poor for open 4f shells, so it melted Y in place of Gd, and only the DFT relaxation tells the two apart. There Gd is trivalent, with its 4f electrons held in the core, so their levels are left out of the gap. Our DFT code has no PAW file of Eu, Gd or Yb with 4f in the core, so VASP calculated these cells. The undoped ones are our DFT code's. The blank's layer has as many cations as this one. What HSE06 adds to the blank is taken from a blank with eight. No cell was tested for whether bonds still join the silica to the hafnia.", "check_against_measurements": "At this dose the method failed its check. With La, Al and Y, mean shifts from the blank were 0.37 V off, where predicting no shift gives 0.29, though the three came out in the measured order. From the stack with no layer, which wasn't the check's zero, they were 0.20 V off. The measured values were interpolated or scaled from other doses, and the other elements and quantities are unchecked at this one. Measured with Gd alone, in other stacks: about −0.35 V from a cap of unknown dose, though +0.11 V without the gate's silicon overlayer (Caraveo-Frescas et al., Applied Physics Letters, 2012). Measured with La alone, in other stacks: −55 mV for each 10¹⁴/cm² (Suarez-Segovia et al., IEEE Electron Device Letters), and −0.35 V from a cap of unknown dose (Sato et al., VLSI Symposium 2008).", "limits": "There is no silicon channel, gate metal or fixed charge, and the layer was put at the interface by hand. The potentials have no explicit long-range electrostatics. PET-MAD's energies favour large dipoles more than r²SCAN's do, so it probably exaggerates differences between layers. The slab's free faces can set its gap. The melt's height is fixed by an assumed volume for each oxide, which the added thickness mostly repeats.", "note": "This is one small glass. Its step scatters from glass to glass by 0.6 to 1.2 V, depending on the layer, so only the mean of many is a prediction. A state's shares are of its weight inside VASP's PAW spheres, and another division would give other shares.", "zero_of_the_shifts": "The blank only adds HfO₂ to HfO₂, which should shift nothing, yet its vacuum step lies 0.41 ± 0.05 V from that of the stack with no layer, for an unknown cause. So the zero of these shifts is unsure by about that much, and those from the blank were mostly more negative than the measured ones.", "threshold_shift_of_all_cells_V": {"mean": -0.717, "standard_error": 0.077, "cells": 127, "mean_from_the_stack_with_no_layer": -0.307}, "r2SCAN": {"vacuum_step_hafnia_less_silica_eV": -0.49, "slab_gap_eV": 3.526, "highest_filled_state_shares": {"Si": 0.0, "O": 0.92, "Hf": 0.08, "Gd": 0.0, "La": 0.0}, "lowest_empty_state_shares": {"Si": 0.0, "O": 0.17, "Hf": 0.82, "Gd": 0.0, "La": 0.01}, "threshold_shift_V": -0.152, "largest_force_left_eV_per_angstrom": 0.275, "dopants": {"Gd": {"effective_coordination_number": 5.74, "oxygen_bond_angstrom": 2.311, "share_of_its_oxygens_on_Si": 0.3, "share_of_its_oxygens_on_Hf": 0.56}, "La": {"effective_coordination_number": 5.59, "oxygen_bond_angstrom": 2.439, "share_of_its_oxygens_on_Si": 0.43, "share_of_its_oxygens_on_Hf": 0.43}}, "Si_O_Si_bridges": 41, "oxygens_on_one_Si": 14, "O_O_bonds": 0}, "structure_from_the_learned_potentials": {"cell_angstrom": [10.5, 10.5, 31.0], "elements": "Si Si O O Si O Si O Si Si O O O O O O Si O O Si O O Si O O O O O Si O O O O Si O O Si Si O O Si O Si Si O O Si Si O O O O O O Si O O O O O O O Si O O Si O Si Si O O Si O O O O O O Hf O Hf O O O Hf O O O O O O O Hf O O Hf O O O Hf O Hf Hf Hf Hf O Hf O Hf Hf O Hf O O O O O Hf O O Hf Hf O O Hf Hf O O O O O O O O O Hf Hf O O O Hf O Hf Hf Gd O O O Gd O O Gd La Gd O O La O Gd O O O O O La O O O La La La Gd O O", "tags": "010100001110000111011110010011111110011000011100010101100011100111101110222111122111211111221222111121221221211221212112212121111211122211211112111111111111111111111111111111", "positions_angstrom": [[4.026, 0.804, 6.044], [7.472, 3.614, 12.21], [7.85, 9.579, 5.198], [7.784, 6.372, 9.833], [6.425, 9.243, 5.956], [7.815, 1.216, 8.412], [9.622, 6.257, 5.873], [5.628, 2.714, 8.691], [4.927, 7.646, 10.823], [5.872, 10.432, 11.746], [1.284, 5.676, 11.76], [0.784, 2.546, 5.353], [5.471, 4.987, 5.404], [0.204, 5.222, 5.173], [9.85, 6.064, 7.492], [5.509, 7.6, 9.317], [6.803, 1.95, 9.547], [1.751, 10.1, 9.563], [6.724, 6.075, 7.465], [6.413, 6.29, 8.99], [0.412, 4.129, 9.592], [3.333, 3.918, 10.016], [1.753, 3.256, 9.991], [9.876, 7.841, 5.526], [8.093, 5.905, 5.364], [6.066, 6.861, 11.806], [2.8, 4.302, 5.292], [1.184, 4.244, 7.366], [7.693, 6.526, 11.445], [5.965, 0.826, 10.382], [1.422, 6.397, 9.135], [2.147, 2.082, 8.96], [3.123, 4.538, 13.587], [4.612, 3.969, 8.983], [5.572, 5.075, 9.644], [3.598, 0.368, 7.578], [8.024, 10.09, 8.322], [1.839, 6.712, 10.716], [1.718, 5.9, 16.104], [4.524, 2.376, 5.888], [1.084, 0.961, 5.656], [5.212, 10.276, 5.572], [9.383, 9.387, 5.768], [8.616, 9.33, 11.3], [5.939, 3.89, 12.668], [5.031, 0.644, 12.89], [1.238, 4.073, 5.754], [2.177, 0.593, 8.366], [4.113, 4.438, 7.545], [9.941, 8.085, 14.754], [6.049, 7.687, 5.557], [3.502, 6.911, 10.932], [2.629, 0.649, 5.176], [8.177, 9.368, 9.742], [10.357, 9.529, 15.462], [6.734, 9.429, 7.558], [9.28, 9.691, 7.373], [1.032, 0.646, 7.244], [7.507, 2.919, 10.657], [1.593, 2.688, 11.463], [1.207, 8.15, 11.111], [10.432, 10.447, 5.075], [4.257, 4.004, 5.988], [7.415, 10.045, 12.126], [8.391, 2.761, 13.218], [1.156, 9.743, 11.053], [10.047, 10.104, 11.369], [0.467, 5.274, 8.386], [6.27, 9.582, 15.894], [8.646, 7.78, 11.824], [4.915, 9.143, 11.384], [6.55, 6.152, 5.871], [5.533, 9.71, 25.113], [7.999, 8.291, 23.771], [2.984, 9.834, 25.226], [2.075, 8.129, 19.334], [3.411, 10.142, 17.869], [0.206, 1.109, 23.167], [2.521, 2.976, 19.071], [0.006, 9.862, 25.269], [9.835, 1.287, 24.916], [9.537, 10.24, 20.322], [0.232, 8.156, 23.201], [7.026, 6.29, 17.344], [9.602, 4.625, 24.784], [6.525, 4.82, 19.406], [2.78, 1.784, 14.3], [9.36, 6.152, 20.87], [6.731, 3.199, 17.368], [0.215, 4.675, 23.095], [3.095, 6.491, 25.154], [8.023, 4.439, 23.6], [5.517, 1.106, 21.034], [0.598, 2.95, 25.063], [8.468, 6.317, 25.244], [6.755, 9.895, 23.543], [1.447, 2.943, 21.462], [9.347, 2.745, 20.801], [5.44, 4.838, 23.16], [2.835, 6.235, 19.826], [5.563, 1.235, 23.308], [2.782, 10.113, 19.695], [4.238, 8.173, 24.665], [1.928, 2.946, 23.537], [5.896, 8.196, 21.001], [2.751, 8.2, 23.25], [1.64, 9.897, 23.62], [4.483, 6.744, 20.81], [4.29, 0.987, 24.917], [0.19, 1.203, 21.013], [1.493, 9.504, 15.519], [9.66, 7.966, 24.821], [0.408, 6.377, 25.125], [5.512, 8.228, 23.019], [2.828, 4.738, 23.31], [9.109, 4.432, 18.923], [5.816, 1.677, 25.925], [5.452, 4.808, 21.138], [3.946, 6.147, 18.099], [8.686, 2.897, 25.625], [6.964, 6.265, 23.727], [10.494, 4.507, 20.948], [8.074, 0.807, 24.196], [1.422, 3.156, 17.407], [4.358, 4.874, 24.819], [5.482, 4.893, 17.437], [1.311, 4.807, 19.368], [7.472, 8.151, 19.719], [9.53, 6.957, 18.066], [3.514, 2.951, 24.988], [1.492, 10.015, 21.514], [4.87, 5.019, 15.605], [1.509, 6.314, 21.464], [5.586, 6.703, 25.101], [2.768, 1.082, 23.396], [1.721, 6.401, 23.556], [7.764, 2.907, 19.203], [6.813, 10.069, 21.577], [6.046, 4.23, 25.605], [4.018, 3.109, 17.597], [8.554, 7.341, 16.225], [4.487, 9.651, 20.666], [8.038, 6.249, 19.238], [6.875, 2.744, 24.686], [8.224, 10.112, 18.545], [9.243, 5.609, 15.612], [6.338, 2.94, 21.11], [3.425, 7.663, 14.228], [3.224, 10.022, 13.989], [3.728, 4.323, 20.234], [8.799, 1.704, 17.981], [0.122, 4.916, 17.277], [3.048, 7.922, 16.607], [2.679, 3.641, 15.632], [1.926, 10.472, 12.24], [6.58, 1.082, 19.31], [3.869, 2.719, 12.429], [9.438, 9.315, 16.839], [4.653, 5.966, 13.714], [0.506, 3.643, 14.761], [6.345, 9.502, 17.528], [7.045, 8.347, 15.217], [1.421, 1.201, 19.423], [3.921, 1.504, 19.857], [0.627, 5.956, 13.98], [9.847, 0.446, 14.823], [6.846, 6.376, 21.638], [8.151, 5.159, 12.144], [0.01, 8.146, 20.733], [8.309, 2.261, 15.701], [0.354, 1.929, 13.287], [5.085, 1.046, 17.579], [4.68, 9.684, 15.58], [6.743, 0.669, 15.72]]}, "structure_after_r2SCAN": {"cell_angstrom": [10.5, 10.5, 31.0], "elements": "Si Si O O Si O Si O Si Si O O O O O O Si O O Si O O Si O O O O O Si O O O O Si O O Si Si O O Si O Si Si O O Si Si O O O O O O Si O O O O O O O Si O O Si O Si Si O O Si O O O O O O Hf O Hf O O O Hf O O O O O O O Hf O O Hf O O O Hf O Hf Hf Hf Hf O Hf O Hf Hf O Hf O O O O O Hf O O Hf Hf O O Hf Hf O O O O O O O O O Hf Hf O O O Hf O Hf Hf Gd O O O Gd O O Gd La Gd O O La O Gd O O O O O La O O O La La La Gd O O", "tags": "010100001110000111011110010011111110011000011100010101100011100111101110222111122111211111221222111121221221211221212112212121111211122211211112111111111111111111111111111111", "positions_angstrom": [[4.026, 0.804, 6.044], [7.532, 3.585, 12.177], [7.85, 9.579, 5.198], [7.836, 6.342, 9.812], [6.425, 9.243, 5.956], [7.815, 1.216, 8.412], [9.622, 6.257, 5.873], [5.628, 2.714, 8.691], [4.978, 7.65, 10.808], [5.93, 10.429, 11.763], [1.38, 5.629, 11.713], [0.784, 2.546, 5.353], [5.471, 4.987, 5.404], [0.204, 5.222, 5.173], [9.85, 6.064, 7.492], [5.575, 7.617, 9.31], [6.816, 1.958, 9.54], [1.773, 10.085, 9.553], [6.724, 6.075, 7.465], [6.45, 6.286, 8.993], [0.413, 4.127, 9.591], [3.345, 3.908, 10.007], [1.76, 3.26, 10.001], [9.876, 7.841, 5.526], [8.093, 5.905, 5.364], [6.12, 6.852, 11.773], [2.8, 4.302, 5.292], [1.184, 4.244, 7.366], [7.746, 6.507, 11.426], [5.982, 0.855, 10.416], [1.454, 6.387, 9.106], [2.142, 2.083, 8.959], [3.198, 4.465, 13.566], [4.625, 3.976, 8.982], [5.586, 5.082, 9.638], [3.598, 0.368, 7.578], [8.024, 10.09, 8.322], [1.895, 6.697, 10.684], [1.899, 5.795, 16.149], [4.524, 2.376, 5.888], [1.084, 0.961, 5.656], [5.212, 10.276, 5.572], [9.383, 9.387, 5.768], [8.655, 9.318, 11.288], [5.989, 3.818, 12.623], [5.105, 0.615, 12.932], [1.238, 4.073, 5.754], [2.177, 0.593, 8.366], [4.113, 4.438, 7.545], [10.102, 8.008, 14.683], [6.049, 7.687, 5.557], [3.547, 6.932, 10.874], [2.629, 0.649, 5.176], [8.175, 9.369, 9.741], [10.47, 9.448, 15.407], [6.734, 9.429, 7.558], [9.28, 9.691, 7.373], [1.032, 0.646, 7.244], [7.566, 2.927, 10.613], [1.618, 2.663, 11.463], [1.241, 8.12, 11.095], [10.432, 10.447, 5.075], [4.257, 4.004, 5.988], [7.47, 10.041, 12.13], [8.482, 2.735, 13.167], [1.189, 9.715, 11.041], [10.087, 10.084, 11.332], [0.467, 5.274, 8.386], [6.376, 9.391, 15.866], [8.691, 7.767, 11.796], [4.969, 9.139, 11.402], [6.55, 6.152, 5.871], [5.712, 9.566, 25.049], [8.178, 8.147, 23.706], [3.162, 9.69, 25.162], [2.272, 7.993, 19.304], [3.548, 10.024, 17.834], [0.393, 0.983, 23.112], [2.686, 2.837, 19.096], [0.185, 9.717, 25.205], [10.014, 1.143, 24.852], [9.727, 10.103, 20.307], [0.419, 8.002, 23.148], [7.208, 6.147, 17.277], [9.781, 4.48, 24.719], [6.686, 4.718, 19.35], [2.885, 1.704, 14.283], [9.548, 6.013, 20.789], [6.876, 3.083, 17.328], [0.397, 4.531, 23.032], [3.274, 6.347, 25.09], [8.202, 4.295, 23.535], [5.709, 0.959, 20.986], [0.777, 2.806, 24.998], [8.647, 6.173, 25.18], [6.934, 9.751, 23.479], [1.637, 2.805, 21.394], [9.549, 2.611, 20.73], [5.624, 4.679, 23.104], [3.012, 6.085, 19.785], [5.742, 1.091, 23.243], [2.959, 9.982, 19.672], [4.417, 8.029, 24.6], [2.107, 2.802, 23.473], [6.065, 8.05, 20.958], [2.93, 8.056, 23.186], [1.818, 9.753, 23.556], [4.667, 6.606, 20.746], [4.469, 0.843, 24.853], [0.365, 1.067, 20.976], [1.601, 9.471, 15.521], [9.839, 7.822, 24.757], [0.587, 6.233, 25.061], [5.677, 8.105, 22.96], [3.007, 4.594, 23.245], [9.251, 4.301, 18.878], [5.994, 1.533, 25.861], [5.635, 4.686, 21.083], [4.125, 6.045, 18.068], [8.864, 2.753, 25.561], [7.143, 6.121, 23.662], [10.677, 4.381, 20.897], [8.253, 0.663, 24.131], [1.634, 2.971, 17.435], [4.536, 4.73, 24.754], [5.635, 4.785, 17.417], [1.483, 4.666, 19.329], [7.637, 7.992, 19.691], [9.678, 6.838, 17.987], [3.693, 2.807, 24.923], [1.687, 9.884, 21.468], [5.028, 4.924, 15.584], [1.694, 6.165, 21.41], [5.765, 6.559, 25.036], [2.947, 0.938, 23.331], [1.9, 6.257, 23.492], [7.92, 2.79, 19.149], [6.986, 9.925, 21.518], [6.225, 4.086, 25.54], [4.214, 3.043, 17.632], [8.708, 7.214, 16.159], [4.686, 9.518, 20.592], [8.223, 6.117, 19.155], [7.054, 2.6, 24.621], [8.386, 9.963, 18.524], [9.421, 5.543, 15.5], [6.497, 2.807, 21.022], [3.318, 7.485, 14.168], [3.282, 9.891, 13.963], [3.9, 4.202, 20.22], [8.928, 1.595, 17.907], [0.262, 4.71, 17.17], [3.14, 7.816, 16.64], [2.885, 3.53, 15.67], [1.974, 10.445, 12.219], [6.758, 0.952, 19.266], [3.932, 2.642, 12.395], [9.564, 9.197, 16.774], [4.755, 5.894, 13.687], [0.638, 3.562, 14.903], [6.474, 9.313, 17.495], [7.186, 8.191, 15.161], [1.605, 1.053, 19.408], [4.1, 1.358, 19.833], [0.914, 5.968, 13.992], [9.924, 0.35, 14.765], [7.017, 6.237, 21.604], [8.174, 5.138, 12.128], [0.199, 8.005, 20.68], [8.335, 2.122, 15.632], [0.488, 1.914, 13.364], [5.242, 0.933, 17.563], [4.792, 9.399, 15.512], [6.795, 0.497, 15.694]]}, "run_times": ["melt and quench of 2 cells with the learned potential PET-MAD, 64 runs (174 atoms): 2,532 to 4,941 s each on 4 vCPUs (AMD EPYC, Intel Xeon).", "r²SCAN relaxation in VASP, 127 runs (174 atoms): 2,236 to 8,205 s each on 16 vCPUs (AMD EPYC, Intel Xeon).", "HSE06 single point in VASP, 4 runs (174 atoms): 1,864 to 2,504 s each on 16 vCPUs (AMD EPYC, Intel Xeon)."]}